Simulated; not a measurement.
{"formula": "C14H10BrN3", "space_group": "Cc", "property": "band gap", "method": {"name": "HSE06, without phonons or spin–orbit coupling, but for the values that name the coupling", "program": "dft", "known_error": ""}, "notes": ["Coordinates of k are in the reciprocal axes of the conventional cell."], "structure": {"cell": {"a": 4.4, "b": 19.758, "c": 14.025, "beta": 91.14}, "sites": [["C", "4a", 0, 0.0047, 0], ["C", "4a", 0.0062, 0.2438, 0.4001], ["C", "4a", 0.1501, 0.0892, 0.1503], ["C", "4a", 0.1667, 0.341, 0.1223], ["C", "4a", 0.1952, 0.273, 0.7566], ["C", "4a", 0.2018, 0.1632, 0.8338], ["C", "4a", 0.2033, 0.0188, 0.5708], ["C", "4a", 0.2716, 0.0247, 0.1473], ["C", "4a", 0.3008, 0.2306, 0.8301], ["C", "4a", 0.3762, 0.4309, 0.5036], ["C", "4a", 0.3888, 0.3188, 0.1926], ["C", "4a", 0.4542, 0.3877, 0.5782], ["C", "4a", 0.4942, 0.2519, 0.1885], ["C", "4a", 0.4974, 0.361, 0.2664], ["H", "4a", 0.0977, 0.3059, 0.066], ["H", "4a", 0.2122, 0.1217, 0.2098], ["H", "4a", 0.2223, 0.4146, 0.447], ["H", "4a", 0.2706, 0.3252, 0.7538], ["H", "4a", 0.2834, 0.1306, 0.8909], ["H", "4a", 0.2678, 0.1152, 0.5135], ["H", "4a", 0.3621, 0.3368, 0.5791], ["H", "4a", 0.4265, 0.0068, 0.2027], ["H", "4a", 0.4128, 0.2194, 0.1311], ["H", "4a", 0.42, 0.4131, 0.2692], ["N", "4a", 0.0474, 0.4005, 0.1294], ["N", "4a", 0.173, 0.2217, 0.457], ["N", "4a", 0.3355, 0.0818, 0.5652], ["Br", "4a", 0.3955, 0.4486, 0.8939]], "relaxed_in": "r²SCAN+rVV10", "starting_structure": "a measured one from the Crystallography Open Database"}, "values": {"band_gap_eV": 2.55, "gap_type": "direct", "valence_top_at": "zone-boundary point k = (0.5, 0.5, −0.5)", "conduction_bottom_at": "zone-boundary point k = (0.5, 0.5, −0.5)", "least_direct_gap_eV": 2.55, "band_gap_with_spin_orbit_eV": 2.55}, "ground_state": {"method": "r²SCAN+rVV10", "program": "dft", "energy_above_hull_meV_per_atom": 315, "band_gap_eV": 1.93, "magnetic_order": "none"}, "notes_on_the_results": {"notes": ["The valence bands are as high at the zone-boundary point k = (0.5, 0.5, 0), to within 0.01 eV.", "Spin–orbit coupling doesn't change the gap in r²SCAN on this structure, and so is taken not to change HSE06's."]}, "run_times": {"this_property": ["HSE06 single point with band energies (56 atoms, 20 k-points, bands at 3 k-points): 1.8 min on 32 vCPUs (Intel Xeon).", "r²SCAN single point, 2 runs (56 atoms): 11 s (20 k-points) and 19 s (80 k-points) on 16 vCPUs (AMD EPYC).", "r²SCAN single point with band energies, 3 runs (56 atoms, 20 k-points): from 14 s (bands at 17 k-points) to 25 s (bands at 67 k-points) on 16 vCPUs (AMD EPYC), summing to 63 s.", "r²SCAN+SOC single point with band energies (56 atoms, 20 k-points, with a search for the band edges over many further k-points): 1.7 min on 16 vCPUs (AMD EPYC).", "Together these used 1.8 vCPU-hours.", "Of these, the runs added for a study of the band edges with spin–orbit coupling (methods run: r²SCAN, r²SCAN+SOC) used 52 vCPU-minutes.", "A calculation may also rest on runs that weren't added for it."]}}